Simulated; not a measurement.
{"formula": "V4GaC2Sb", "space_group": "P-6m2", "property": "orbital make-up of the electronic states", "method": {"name": "r²SCAN, with Löwdin's projections of the states", "program": "our DFT code", "known_error": "In our tests on 61 crystals, our DFT code and VASP agreed within 0.05 eV on a centre and 1 point on a share nine times in ten, but another choice of orbitals often changes a share by 10 to 60% of itself, and typically moves a centre by 0.1 eV, or by 0.3 for an early metal's d and 0.7 for a metal's p."}, "notes": ["Our DFT code projects the states on free atoms' orbitals, made orthogonal by Löwdin's method, and our own script averages over energy, so counts and shares are approximate.", "A shell's centre is the mean energy of the middle 80% of its filled states, over all its element's atoms, and its marks are the means around their 10% and 90% points. Its count includes its share of the bonds, so a formally empty shell has one too.", "Energies are from the Fermi level, and states are counted down to −17 eV. A shell may have gaps between its marks, so its centre is a mean and needn't be a level. Weight in a distant band can pull a mark far out, and the centre too.", "Densities of states are of both spins, and are converged to about 5%, except beside narrow peaks and in dips. Those at the Fermi level are averaged over about 0.1 eV, so beside a steep edge they take in its tail.", "The rest of the states lies in shells that aren't named, such as most elements' outer s, or in no orbital, as between the atoms. Most metals' empty p shells aren't projected on, so their neighbours' counts and shares take in part of that weight.", "These states are calculated without spin–orbit coupling, which would split Sb 5p.", "The remaining notes are on the crystal's structure and ground state.", "r²SCAN can give a metal moments that are too large, or that the real one lacks, and can choose the wrong order."], "caution": "The crystal's structure or ground state is in some doubt; see the notes after the results.", "structure": {"cell": {"a": 3.06, "c": 12.552}, "sites": [["V", "2g", 0, 0, 0.3262], ["V", "2h", "1/3", "2/3", 0.1627], ["Ga", "1a", 0, 0, 0], ["C", "2i", "2/3", "1/3", 0.2446], ["Sb", "1d", "1/3", "2/3", 0.5]], "relaxed_in": "r²SCAN", "starting_structure": "a calculated one from the Open Quantum Materials Database"}, "values": {"filled_shells": {"V 3d": {"electrons_per_atom": 3.9, "centre_eV": -2.53, "lower_mark_eV": -6.4, "upper_mark_eV": -0.3}, "Ga 4s": {"electrons_per_atom": 1.2, "centre_eV": -6.34, "lower_mark_eV": -9.0, "upper_mark_eV": -3.3}, "Ga 4p": {"electrons_per_atom": 2.3, "centre_eV": -3.06, "lower_mark_eV": null, "upper_mark_eV": -1.2}, "C 2p": {"electrons_per_atom": 3.3, "centre_eV": -4.48, "lower_mark_eV": -6.0, "upper_mark_eV": -3.3}, "Sb 5s": {"electrons_per_atom": 1.6, "centre_eV": -10.32, "lower_mark_eV": -13.6, "upper_mark_eV": -4.6}, "Sb 5p": {"electrons_per_atom": 3.4, "centre_eV": null, "lower_mark_eV": null, "upper_mark_eV": -1.4}}, "states_at_the_fermi_level_per_eV_per_atom": 0.53, "mean_states_per_eV_per_atom_in_ranges_from_the_fermi_level": {"−1.5 to 0 eV": 0.52, "−0.3 to 0 eV": 0.67, "0 to 0.3 eV": 0.48, "0 to 1.5 eV": 0.88}, "shares_at_the_fermi_level_percent": {"V 3d": 82, "Sb 5p": 6, "Ga 4p": 4, "C 2p": 3, "Sb 5s": 1, "Ga 4s": 1, "the rest": 3}, "states_at_the_fermi_level_per_eV_per_atom_of_its_element": {"V 3d": 0.86, "Ga 4s": 0.024, "Ga 4p": 0.15, "C 2p": 0.068, "Sb 5s": 0.049, "Sb 5p": 0.25}}, "ground_state": {"method": "r²SCAN", "program": "our DFT code", "energy_above_hull_meV_per_atom": 107, "magnetic_order": "ferromagnetic", "kind_of_order_is_decided_in_this_method": false}, "notes_on_the_results": {"notes": ["Part of Sb 5p lies far down, among the s bands, which pull its lower mark down to −9.4 eV, and can pull its centre too, which comes out at −4.60 eV, so neither is given as a value.", "Part of Ga 4p lies far down, among the s bands, which pull its lower mark down to −7.6 eV, so that isn't given as a value.", "Within 1.5 eV of the Fermi level the density of states, per eV and atom and averaged over about 0.1 eV, is highest (1.26) at the upper end of that range. Within 1.5 eV of the Fermi level it is lowest (0.32) at −1.20 eV.", "The remaining notes are on the crystal's structure and ground state.", "The magnetic order is undecided, since the lowest states are too close to rank with confidence."]}, "run_times": {"this_property": ["Our DFT code, r²SCAN single point with density of states (8 atoms, 507 k-points, 3,750-point k-mesh for the density of states, spin-polarised): 36 s on 16 vCPUs (AMD EPYC)."]}}